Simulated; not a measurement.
{"formula": "TlAgOsCl6", "space_group": "C2", "property": "Mössbauer parameters", "of": {"nucleus": "189Os"}, "method": {"name": "r²SCAN+rVV10", "program": "dft", "known_error": "In our tests its isomer shifts missed 5 measured ones by 0.18 mm/s on average, of a range of 5.3."}, "notes": ["The parameters are for atoms at rest. They are calculated with harder PAW data than usual. Velocities are for the γ ray of 36.2 keV. The coupling is eQVzz, for the ground level's tabulated quadrupole moment Q of +860 mb (Stone, IAEA, INDC(NDS)-0833, 2021).", "The hyperfine field rests on the calculated magnetic order, leaves out its orbital and dipolar parts, which can be as large, and isn't given as a value. It has hardly been tested at this nucleus, and may be several times off.", "The isomer shift is against a source of ¹⁸⁹Ir, from the density at the nucleus by a straight line that is fitted to the measured shifts of 5 sites. So few sites, none of them in an alloy, make the known error itself unsure, and three of them are complex ions, which we calculated in salts of our own choice. We haven't compared this nucleus's calculated couplings with measured ones.", "Spin–orbit coupling is left out, which can move the gradients at and beside Tl and Os. In our tests it moved some heavy elements' by next to nothing, and Bi's in Bi₂Se₃ by over half.", "The gradients are those of the magnetic state, whose order, uneven filling of the orbitals or slight distortion can give a site a gradient or an asymmetry that the structure's symmetry forbids.", "The gradient at Os depends on how its open d shell is filled, which spin–orbit coupling, left out here, can change. In our tests on four salts of Fe with nearly degenerate d orbitals, the splittings were mostly 1.6 to 3 times too large.", "The remaining notes are on the crystal's structure and ground state.", "Without a U, the gap in r²SCAN+rVV10 of a compound with moments on an open d shell can be several times too narrow.", "The magnetic orders were compared without spin–orbit coupling, which is strong on Os, and can change which is lowest.", "r²SCAN+rVV10 can choose the wrong magnetic order, or give one to a crystal that really has none."], "caution": "The crystal's structure or ground state is in some doubt; see the notes after the results.", "structure": {"cell": {"a": 7.227, "b": 10.62, "c": 6.337, "beta": 94.36}, "sites": [["Tl", "2a", 0, 0, 0], ["Ag", "2b", 0, 0.7212, 0.5], ["Os", "2b", 0, 0.3442, 0.5], ["Cl", "4c", 0.1434, 0.5037, 0.7042], ["Cl", "4c", 0.1685, 0.1952, 0.7048], ["Cl", "4c", 0.2373, 0.3363, 0.2664]], "relaxed_in": "r²SCAN+rVV10", "starting_structure": "a calculated one from the Alexandria database"}, "values": {"sites": {"Os": {"isomer_shift_mm_per_s": 1.01, "contact_hyperfine_field_T": null}}}, "ground_state": {"method": "r²SCAN+rVV10", "program": "dft", "energy_above_hull_meV_per_atom": 69, "magnetic_order": "antiferromagnetic"}, "notes_on_the_results": {"notes": ["At Os the calculation gives a contact hyperfine field of size 53.5 T.", "By Löwdin's projections, Os's d orbitals hold 6.38 electrons, and dxy + dx²−y² − (dxz + dyz)/2 − dz² is +0.53, with z along the axis of Vzz. These counts move charge from anions to cations, so they compare only between sites with like neighbours, and to about 0.03 electron. A positive imbalance makes Vzz more positive, but uneven p orbitals, which aren't counted, often outweigh it.", "The remaining notes are on the crystal's structure and ground state.", "The crystal's relaxation began in space group P312 with 9 atoms in the primitive cell, and didn't keep that symmetry.", "Against the structure on which the magnetic orders were first compared, the lowest one's relaxation strains the crystal by up to 9.4% and shifts atoms by up to 0.46 Å."]}, "run_times": {"this_property": ["r²SCAN+rVV10 single point with electric field gradients (18 atoms, 256 k-points, spin-polarised, 800 eV cutoff): 12 min on 16 vCPUs (Intel Xeon).", "r²SCAN+rVV10 single point (18 atoms, 256 k-points, spin-polarised): 3.3 min on 16 vCPUs (Intel Xeon).", "Together these used 4.0 vCPU-hours."]}}